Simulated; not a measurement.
{"subject": "Diffusion of one Ga adatom on Pd(111)", "series": ["Adatoms on Pd(111), in which the adatom changes", "Ga adatoms on metals' close-packed faces, in which the substrate's metal changes"], "substrate": "The cell has Pd₆₄ and one adatom, in 10.96 × 10.96 Å at 60°, and is 22.1 Å high. It was cut from the fcc crystal (a = 3.875 Å in PBEsol), with close-packed rows along x, and its lowest 32 atoms are held. The clean slab was relaxed in each semilocal method, also from one random shake, which found nothing lower by over 0.02 eV. No other reconstruction was tried, whatever the real face does.", "method": {"PBEsol": "Plane-wave PAW in the DFT code, with a cutoff of 420 eV (the middle of a smooth one), 3 × 3 k-points centred on Γ, Gaussian smearing of 0.15 eV extrapolated to zero, and a dipole correction. Sites and saddles were run without spin, unless a test of each found a lower magnetic state. Each site and saddle is converged to 0.03 eV/Å on DFT's own forces, and each saddle's DFT curvature along its path is negative or nearly zero, unless a doubt says otherwise. Forces had an SCF tolerance of 1e-6 eV an atom, which is looser than the default. Each energy had the default, and the program's search for lower electronic states. In a magnetic slab that search keeps the order of the slab's moments.", "r²SCAN+rVV10": "Converged in the same way at its own lattice constant (+0.4%), with a cutoff of 450 eV. Its points began at PBEsol's, and it had no search of its own for other sites or paths.", "RPBE": "Converged in the same way at its own lattice constant (+2.7%), with a cutoff of 420 eV. Its points began at PBEsol's, and it had no search of its own for other sites or paths.", "search": "The learned potential PET-MAD-S v1.6.0, corrected to this case's 9 PBEsol points, proposed the structures. From 6 unlike places it found 2 sites and traced 2 paths between sites, and 4 exchanges with one surface atom, of which DFT followed the lowest if it came within about 0.6 eV of the hops. Every energy here is DFT's, but which sites a saddle joins, and the stability of each point in other directions, rest on that corrected potential. An exchange that DFT didn't follow can still end far below the adatom's lowest site.", "left_out": "The energies have no zero-point or thermal part, and no spin–orbit coupling. The cell is neutral, and the surface has no defects but those named."}, "known_errors": ["Against 87 measured barriers on flat faces, mostly of metals, r²SCAN+rVV10's median error is 26% (0.08 eV), more often too high than too low, which misses our mark of 20%. Between cases that share an adatom or a substrate and differ by over 0.1 eV, it has the right order in 169 of 186 pairs, with a mean error of 47% of the mean difference. The measurements have errors too, and those of different laboratories sometimes differ severalfold. On the 67 that all three have, the median errors are 25% in r²SCAN+rVV10, 26% in PBEsol and 19% in RPBE.", "Against 26 measured adsorption energies of metal atoms, nearly all on metals, r²SCAN+rVV10's median error is 26% (0.53 eV; always guessing the measured median gives 15%), and it binds too strongly in 21. That misses our mark of 10%.", "A harder search from other starts, begun on another potential, was made for 24 random cases of this sort. It changed none of 31 barriers by over 0.03 eV, and 2 more had a value in only one of the searches. Rearranged structures are only met by chance, and it met one over 0.1 eV below the usual search's lowest in 1 of those cases. In one its lowest site was 1.6 eV (20%) higher.", "In 15 random cases on flat metals, two more layers with a finer k-mesh and more vacuum changed barriers by a mean of 0.01 eV (2% of their mean size) and at most 0.03 eV, and adsorption energies by a mean of 0.04 eV (1% or less of their mean size) and at most 0.14 eV. In 1 case the larger cell gave no barrier. In one more the two cells' lowest sites were unlike structures, 2.8 eV apart.", "In 11 random cases on flat metals, a wider cell changed barriers by a mean of 0.01 eV (3% of their mean size) and at most 0.07 eV, and adsorption energies by a mean of 0.04 eV (1% of their mean size) and at most 0.11 eV. In one more the two cells' lowest sites were unlike structures, 1.1 eV apart."], "meanings": "An adsorption energy is from the clean slab and the free atom, and is negative where the atom binds. A barrier for hopping is the highest saddle on the lowest route that was found from the adatom's lowest site to a copy of it, less that site's energy. A structure counts as rearranged, and not as a site, if an atom of the slab has left its place, or if the adatom lies over 2 Å below where it would touch the slab from above (by covalent radii).", "doubts": ["Some of these results are doubtful; see the notes after them."], "energies_eV": {"barrier for hopping, in the easiest direction": {"PBEsol": 0.168, "r²SCAN+rVV10": 0.177, "RPBE": 0.145}, "adsorption energy": {"PBEsol": -4.478, "r²SCAN+rVV10": -4.371, "RPBE": -3.539}}, "agreement_between_methods": ["The barrier for hopping spans 0.032 eV among these 3 methods, or 20% of their mean size.", "The adsorption energy spans 0.939 eV among these 3 methods, or 23% of their mean size.", "They agree on the sign of each energy that more than one of them gives."], "rates_per_second": {"about": "At 25, 100, 250 and 400 °C, for crossing one copy of that saddle from the site that its barrier counts from, by transition-state theory with no tunnelling or recrossing. Every method takes PBEsol's prefactors, which treat the adatom alone, on a held slab, as a quantum harmonic oscillator. The prefactors haven't been checked against measurements, and an error of 0.1 eV in a barrier changes a rate 49-fold at 25 °C and 5.6-fold at 400 °C.", "hopping, in the easiest direction": {"prefactor": "2.4e12, 2.4e12, 2.4e12, 2.4e12 (from vibrations of 3.2, 3.2 and 5.5 THz at the site, and 4.1 and 5.5 THz across the saddle)", "note": "The barrier is under 3 kT from 400 °C in PBEsol and RPBE. The motion is then no longer by separate hops, and the rate is only a scale.", "PBEsol": "3.5e9, 1.3e10, 5.9e10, 1.3e11", "r²SCAN+rVV10": "2.5e9, 9.9e9, 4.8e10, 1.2e11", "RPBE": "8.7e9, 2.7e10, 9.8e10, 2.0e11", "fastest_over_slowest": "3.5, 2.7, 2, 1.7"}}, "routes_in_PBEsol": {"barrier for hopping, in the easiest direction": "Routes of this height span the whole plane. On the corrected potential one of them has 2 moves, of 1.6 and 1.6 Å, and advances by (-1.4, 2.4) Å."}, "sites_and_saddles_in_PBEsol": {"lowest site": {"place": "an hcp hollow (above an atom of the second layer)", "nearest_neighbours_A": "1 Pd at 2.42, 2 Pd at 2.43", "height_over_the_clean_slab's_outermost_atom_A": 1.82, "most_displaced_atom_of_the_slab": "Pd, by 0.06 Å", "adatom's_Bader_charge_e": 0.52, "adatom's_Hirshfeld_moment_muB": 0.0, "change_in_the_work_function_eV": -0.31, "atoms_around_the_adatom_A": "Ga 0.00 0.00 0.00; Pd -1.42 0.82 -1.79; Pd 1.42 0.82 -1.79; Pd 0.00 -1.64 -1.79; Pd 0.00 3.17 -1.81; Pd -2.75 -1.59 -1.81; Pd 2.75 -1.59 -1.81; Pd 0.00 0.00 -4.04"}, "saddle of the hop": {"energy_over_the_lowest_site_eV": 0.168, "place": "a bridge", "nearest_neighbours_A": "2 Pd at 2.37", "height_over_the_clean_slab's_outermost_atom_A": 1.85, "most_displaced_atom_of_the_slab": "Pd, by 0.10 Å", "adatom's_Bader_charge_e": 0.51, "adatom's_Hirshfeld_moment_muB": 0.0, "change_in_the_work_function_eV": -0.31, "adatom's_rough_share_of_the_motion_along_the_path": 0.93, "atoms_around_the_adatom_A": "Ga 0.00 0.00 0.00; Pd 1.46 -0.04 -1.87; Pd -1.46 -0.04 -1.87; Pd 0.00 2.29 -1.75; Pd 0.00 -2.38 -1.77; Pd 2.76 2.35 -1.85; Pd -2.76 2.35 -1.85; Pd 2.76 -2.43 -1.85; Pd -2.76 -2.43 -1.85; Pd 0.00 -0.84 -4.08"}, "other site 1": {"energy_over_the_lowest_site_eV": 0.048, "place": "an fcc hollow (above no atom of the second layer)", "nearest_neighbours_A": "3 Pd at 2.43", "height_over_the_clean_slab's_outermost_atom_A": 1.85, "most_displaced_atom_of_the_slab": "Pd, by 0.06 Å", "adatom's_Bader_charge_e": 0.52, "adatom's_Hirshfeld_moment_muB": 0.0, "change_in_the_work_function_eV": -0.31, "atoms_around_the_adatom_A": "Ga 0.00 0.00 0.00; Pd 0.00 1.62 -1.81; Pd -1.40 -0.81 -1.81; Pd 1.40 -0.81 -1.81; Pd 2.75 1.59 -1.84; Pd -2.75 1.59 -1.84; Pd 0.00 -3.18 -1.84"}}, "clean_surface": {"work_function_eV": {"PBEsol": 5.4, "r²SCAN+rVV10": 5.29, "RPBE": 5.04}, "top_layer's_d_band_centre_from_the_Fermi_level_eV": {"PBEsol": {"Pd": -1.79}}, "largest_Hirshfeld_moment_of_an_atom_muB": {"PBEsol": 0.0, "r²SCAN+rVV10": 0.5, "RPBE": 0.41}}, "free_atom": {"moment_muB": {"PBEsol": 1.0, "r²SCAN+rVV10": 1.0, "RPBE": 1.0}}, "notes_on_the_results": {"doubts": ["The clean slab is magnetic in r²SCAN+rVV10 (up to 0.50 μB on an atom) and RPBE (up to 0.41 μB on an atom), but not in PBEsol. That magnetism may be an error of the functional, which its values then carry."]}, "run_times": ["r²SCAN+rVV10 relaxation of a bulk metal in the DFT code (1 atoms): 9 s on 8 vCPUs (AMD EPYC).", "r²SCAN+rVV10 relaxation of a clean slab (64 atoms): 696 s on 16 vCPUs (AMD EPYC).", "PBEsol relaxation of a bulk metal in the DFT code (1 atoms): 7 s on 8 vCPUs (AMD EPYC).", "PBEsol relaxation of a clean slab, 2 runs (64 atoms): 76 to 222 s each on 16 vCPUs (AMD EPYC).", "search for sites and paths on the learned potential PET-MAD-S v1.6.0 (65 atoms): 150 s on 8 vCPUs (Intel Xeon).", "PBEsol single points that steer the search in the DFT code, 2 runs (65 atoms): 12 to 24 s each on one H100.", "search for sites and paths on the learned potential PET-MAD-S v1.6.0, corrected to the DFT points so far, 2 runs (65 atoms): 192 to 302 s each on 8 vCPUs (AMD EPYC, Intel Xeon).", "PBEsol points that settle a minimum, and its search for lower states, in the DFT code, 2 runs (65 atoms): 29 to 42 s each on one H100.", "PBEsol points that settle a saddle, and its search for lower states, in the DFT code (65 atoms): 34 s on one H100.", "PBEsol single point of a clean slab, with the search for lower states, in the DFT code (64 atoms): 229 s on 16 vCPUs (AMD EPYC).", "PBEsol states of a free atom in the DFT code (1 atoms): 41 s on 8 vCPUs (AMD EPYC).", "PBEsol single points for the adatom's vibrations in the DFT code, 2 runs (65 atoms): 18 to 27 s each on one H100.", "r²SCAN+rVV10 single point of a clean slab, with the search for lower states, in the DFT code (64 atoms): 250 s on 16 vCPUs (AMD EPYC).", "r²SCAN+rVV10 states of a free atom in the DFT code (1 atoms): 423 s on 8 vCPUs (Intel Xeon).", "r²SCAN+rVV10 points that settle a minimum, and its search for lower states, in the DFT code, 2 runs (65 atoms): 29 to 32 s each on one H100.", "r²SCAN+rVV10 points that settle a saddle, and its search for lower states, in the DFT code (65 atoms): 37 s on one H100.", "RPBE relaxation of a bulk metal in the DFT code (1 atoms): 12 s on 8 vCPUs (AMD EPYC).", "RPBE relaxation of a clean slab, 2 runs (64 atoms): 30 to 203 s each on 16 vCPUs (AMD EPYC).", "RPBE single point of a clean slab, with the search for lower states, in the DFT code (64 atoms): 193 s on 16 vCPUs (AMD EPYC).", "RPBE states of a free atom in the DFT code (1 atoms): 42 s on 8 vCPUs (AMD EPYC).", "RPBE points that settle a minimum, and its search for lower states, in the DFT code, 2 runs (65 atoms): 33 to 39 s each on one H100.", "RPBE points that settle a saddle, and its search for lower states, in the DFT code (65 atoms): 35 s on one H100."]}